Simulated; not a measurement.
{"property": "core-level binding energies and their shifts (XPS)", "surface": "bare α-Al₂O₃(0001)", "species": "ZrCp(NMe2)3 ((cyclopentadienyl)tris(dimethylamido)zirconium), adsorbed whole. Its Zr is bonded to 3 O of the surface; 2 of its N are each bonded to 1 Al of the surface; 1 of its C is bonded to 1 Al of the surface. Within the adsorbate 4 Zr–C bonds opened.", "structure_from": "r²SCAN+rVV10 in our DFT code relaxed it, after a search with a learned potential. It's a structure in which the adsorbate stays whole, but not the lowest.", "series": ["Core levels after adsorption of compounds of Zr on bare α-Al₂O₃(0001), changing the ligands", "Core levels after adsorption of ZrCp(NMe2)3 on bare oxides, changing the oxide", "Core levels after adsorption of ZrCp(NMe2)3 on α-Al₂O₃(0001), changing how the surface is ended"], "slab": "The slab was cut from the bulk crystal, with 4 Al–O₃–Al layers, of which the lowest is held. Its back is bare and relaxed. Here its cell has 56 Al, 84 O, Zr, 11 C, 23 H and 3 N in all, on 1.37 nm², which makes 0.73 of the added species per nm².", "definition": "A binding energy is the energy that takes one electron out of that atom's core shell, with the other electrons relaxed and the nuclei held, as in the main line of an X-ray photoelectron spectrum (XPS). It counts from the clean face's vacuum level, with the substrate's own lines held where they are on the clean face, as spectra are aligned in practice. A measured spectrum counts from the sample's Fermi level, and so lies several eV lower, so it's the distances between the lines here, the substrate's included, that compare with one. A shift is this line less the other, so that a positive one is a higher binding energy. Its initial-state part is the change in the depth of the shell's Kohn–Sham level without a hole, and its final-state part is the rest, which is negative where the hole is better screened. Satellites, multiplets and vibrations are left out.", "method": "Plane-wave PAW DFT in VASP 6.6.1, in r²SCAN, HSE06 and PBEsol, all on that one structure, with a cutoff of 450 eV, real-space projectors, Gaussian smearing of 0.05 eV, the Γ point, and the Coulomb kernel cut off across the vacuum. The PAW files are Al_GW, O, Zr_sv, C, H and N_GW. Each energy is the difference of two self-consistent total energies, with and without the hole (ΔSCF). The hole is spherical and has no spin, and the rest of the core is frozen. The runs have no spin. The electron leaves the slab. Our own classical correction turns the thin slab, with a hole in every cell, into a thick solid with one hole. It treats the hole as a charge in a layered dielectric (after Komsa and Pasquarello, Phys. Rev. Lett. 110, 095505, 2013), whose permittivity is the slab's own answer to a field in r²SCAN. With a hole the bands' fillings are held, with few or no empty bands, so VASP's warnings of too few bands and of their order are expected. The energy is minimised until a step gains under 3 meV, or for at most 16 steps (twice, if those still gain over 30), in PBEsol from the ground state's orbitals, and then in each other functional from the last one's. That aims at the state which grows out of the ground state, though where the hole pulls an empty level down, electrons can drift into it. Charges are Bader's, from critic2, and count the hole's own. They're only a rough guide to a shift, since a hole makes its atom's basin swell, and the border between two atoms of one element moves easily. So a species' gain of Bader electrons overstates what the hole draws from the slab, most of all where its atom is bonded to the surface. A bond here is a distance within about 0.4 Å of the sum of two covalent radii.", "scale": "The calculation gives only differences, so each functional is made to match one measured line of each element, which no shift depends on: Zr 3d5/2 at 178.8 eV from the Fermi level in zirconium (as given by the X-Ray Data Booklet), with HSE06 made to match r²SCAN on ZrCl4 gas instead; N 1s at 405.52 eV in NH3 gas (as given by Jana and Herbert, 2023); C 1s at 290.84 eV in CH4 gas (as given by Wang and Chong, 2025); O 1s at 539.9 eV in H2O gas (as given by Ozaki et al., 2016); Al 2p3/2 at 72.7 eV from the Fermi level in aluminium (as given by Preobrajenski et al., 2021), with HSE06 made to match r²SCAN on AlCl3 gas instead. ", "known_errors": "Our lab check was on OH, water and small molecules on oxides, half of them on TiO₂. r²SCAN missed 14 measured shifts between two lines of one element in one sample by 0.30 eV on average, or 11% of their mean size (HSE06 by 0.31 eV and PBEsol by 0.29 eV), and by 1.1 at most, and had the right sign in 14 of the 14 of 0.2 eV or more. It missed 4 distances between lines of unlike elements by 0.34 eV on average, or 0.16% (HSE06 by 0.26 eV and PBEsol by 0.53 eV), and by 0.5 at most. That met our own marks. It had no case like this one, with such a species on this sort of substrate, so these values' errors may be larger. A transition metal's own line in a compound is less sure: r²SCAN missed 6 measured shifts of Ti, Cr, Fe and Co between gases by 0.45 eV on average, or 18% (HSE06 by 0.30 eV). The scale of Zr and Al is set in a metallic crystal, and carries over to other materials less well. On such scales r²SCAN's binding energies of gases were off from measurements by -0.1 to +0.1 eV for Sn, -1.2 to -0.3 eV for Ti, -1.1 to -0.3 eV for Cr, +0.3 to +0.4 eV for Fe and +0.2 to +0.9 eV for Co (at most 0.3%), and no other element was tested. A distance between such a line and another element's has that error too, and shifts between like compounds should be surer. On the molecules by which we chose the PAW files, r²SCAN's shifts differed on average from those of all-electron PySCF, whose whole core relaxes, by 0.05 eV for Zr (2%; 4 molecules; 0.05 eV in the final-state part alone), 0.04 eV for N (1%; 8 molecules; 0.02 eV in the final-state part alone), 0.05 eV for C (1%; 10 molecules; 0.03 eV in the final-state part alone), 0.03 eV for O (2%; 8 molecules; 0.05 eV in the final-state part alone) and 0.15 eV for Al (6%; 6 molecules; 0.09 eV in the final-state part alone). In tests on a few insulators and semiconductors, a line moved by 0.03 eV on average and 0.16 at most with the holes twice as far apart, at the same coverage (21 holes, in PBEsol); by 0.03 eV on average and 0.10 at most with a thicker slab (9 holes, in PBEsol); by 0.01 eV on average and 0.08 at most with a finer k-mesh (15 holes, in PBEsol); by 0.03 eV on average and 0.13 at most with a cutoff of 600 eV and exact projectors (9 holes, in r²SCAN). Between our thin slabs of one compound, the distance of the substrate's own lines from each other varies by up to about 0.4 eV (0.7 in SrTiO₃). No shift of a surface species from a free molecule was checked against measurements, and such a one also has the error of the face's vacuum level. The lines are for this coverage, and include the field of the species in the other cells. In three PBEsol tests outside metals, a quarter of the coverage moved a line by 0.14 to 0.37 eV, or 14 to 27% of the species' change to the vacuum level. A line also depends on its structure: bonds 0.02 Å shorter moved one molecule's Hf 4f by 0.22 eV.", "doubts_on_the_structure": ["It counts as whole, but has 4 Zr–C and 1 Zr–N bonds stretched by over 18%, and so has gone part of the way to a reaction."], "substrate": {"about": "Its own lines are of a hole on one atom near the clean slab's middle, which is only 3 Å under its outermost atoms, moved by their initial-state shifts to the mean of that element's atoms there.", "binding_energy_eV": {"Al 2p3/2": {"r²SCAN": 78.69, "HSE06": 78.57, "PBEsol": 78.47}, "O 1s": {"r²SCAN": 535.34, "HSE06": 535.24, "PBEsol": 535.46}}, "electronic_permittivity_in_the_slab's_middle_in_r²SCAN": 3.2, "change_of_the_vacuum_level_from_the_clean_face's_in_r²SCAN_eV": -0.55}, "lines": [{"line": "Zr 3d5/2", "atom": "Zr1", "which_is": "Zr in ZrCp(NMe2)3, bonded to 3 N and C, and to 3 O of the surface", "atoms_like_it_with_itself": 1, "bond_lengths_ang": {"N": [2.03, 2.37, 2.45], "C": [2.56], "surface O": [2.11, 2.36, 2.72]}, "height_over_the_clean_face's_outermost_heavy_atom_ang": 1.8, "binding_energy_eV": {"r²SCAN": 186.78, "HSE06": 186.84, "PBEsol": 186.43}, "shifts": [{"from": "free ZrCp(NMe2)3's Zr bonded to 3 N and 5 C", "eV": {"r²SCAN": 1.32, "HSE06": 1.44, "PBEsol": 1.24}, "initial-state_part_in_r²SCAN_eV": 2.24, "final-state_part_in_r²SCAN_eV": -0.92}], "in_r²SCAN": {"bader_charge_without_and_with_the_hole_e": [2.43, 2.29], "species'_gain_of_bader_electrons_with_the_hole": 0.31, "correction_for_the_hole's_images_already_included_eV": 2.51}}, {"line": "N 1s", "atom": "N2", "which_is": "N in ZrCp(NMe2)3, bonded to 2 C and Zr, and to Al of the surface", "atoms_like_it_with_itself": 2, "bond_lengths_ang": {"C": [1.47, 1.48], "Zr": [2.37], "surface Al": [1.91]}, "height_over_the_clean_face's_outermost_heavy_atom_ang": 2.2, "binding_energy_eV": {"r²SCAN": 403.27, "HSE06": 403.35, "PBEsol": 403.45}, "shifts": [{"from": "free ZrCp(NMe2)3's N bonded to 2 C and Zr (the mean of 3 such atoms, at 402.79 eV in r²SCAN, which lie from 402.59 to 402.92)", "eV": {"r²SCAN": 0.48, "HSE06": 0.54, "PBEsol": 0.46}, "initial-state_part_in_r²SCAN_eV": 1.09, "final-state_part_in_r²SCAN_eV": -0.61}], "in_r²SCAN": {"bader_charge_without_and_with_the_hole_e": [-1.43, -1.29], "species'_gain_of_bader_electrons_with_the_hole": 0.16, "correction_for_the_hole's_images_already_included_eV": 2.5}}, {"line": "C 1s", "atom": "C3", "which_is": "C in ZrCp(NMe2)3, bonded to H and 2 C, and to Al of the surface", "atoms_like_it_with_itself": 1, "bond_lengths_ang": {"H": [1.09], "C": [1.41, 1.46], "surface Al": [2.13]}, "height_over_the_clean_face's_outermost_heavy_atom_ang": 2.5, "binding_energy_eV": {"r²SCAN": 289.33, "HSE06": 289.4, "PBEsol": 289.43}, "shifts": [{"from": "free ZrCp(NMe2)3's C bonded to H, 2 C and Zr", "eV": {"r²SCAN": -0.49, "HSE06": -0.53, "PBEsol": -0.45}, "initial-state_part_in_r²SCAN_eV": 0.29, "final-state_part_in_r²SCAN_eV": -0.78}], "in_r²SCAN": {"bader_charge_without_and_with_the_hole_e": [-0.41, -1.39], "species'_gain_of_bader_electrons_with_the_hole": 0.16, "correction_for_the_hole's_images_already_included_eV": 2.55}}, {"line": "N 1s", "atom": "N4", "which_is": "N in ZrCp(NMe2)3, bonded to 2 C and Zr", "atoms_like_it_with_itself": 1, "bond_lengths_ang": {"C": [1.44, 1.45], "Zr": [2.03]}, "height_over_the_clean_face's_outermost_heavy_atom_ang": 2.9, "binding_energy_eV": {"r²SCAN": 402.86, "HSE06": 402.88, "PBEsol": 403.07}, "shifts": [{"from": "free ZrCp(NMe2)3's N bonded to 2 C and Zr (the mean of 3 such atoms, at 402.79 eV in r²SCAN, which lie from 402.59 to 402.92)", "eV": {"r²SCAN": 0.07, "HSE06": 0.07, "PBEsol": 0.08}, "initial-state_part_in_r²SCAN_eV": 0.94, "final-state_part_in_r²SCAN_eV": -0.87}], "in_r²SCAN": {"bader_charge_without_and_with_the_hole_e": [-1.24, -1.19], "species'_gain_of_bader_electrons_with_the_hole": 0.18, "correction_for_the_hole's_images_already_included_eV": 2.56}}, {"line": "C 1s", "atom": "C5", "which_is": "C in ZrCp(NMe2)3, bonded to 3 H and N", "atoms_like_it_with_itself": 5, "bond_lengths_ang": {"H": [1.09, 1.1, 1.1], "N": [1.47]}, "height_over_the_clean_face's_outermost_heavy_atom_ang": 2.9, "binding_energy_eV": {"r²SCAN": 290.44, "HSE06": 290.46, "PBEsol": 290.43}, "shifts": [{"from": "free ZrCp(NMe2)3's C bonded to 3 H and N", "eV": {"r²SCAN": -0.37, "HSE06": -0.35, "PBEsol": -0.37}, "initial-state_part_in_r²SCAN_eV": 0.45, "final-state_part_in_r²SCAN_eV": -0.82}], "in_r²SCAN": {"bader_charge_without_and_with_the_hole_e": [0.3, -0.8], "species'_gain_of_bader_electrons_with_the_hole": 0.12, "range_of_the_like_atoms'_initial-state_shifts_from_this_one_eV": [-0.22, 0.1], "correction_for_the_hole's_images_already_included_eV": 2.55}}, {"line": "C 1s", "atom": "C6", "which_is": "C in ZrCp(NMe2)3, bonded to 3 H and N", "atoms_like_it_with_itself": 1, "bond_lengths_ang": {"H": [1.1, 1.1, 1.1], "N": [1.45]}, "height_over_the_clean_face's_outermost_heavy_atom_ang": 4.2, "binding_energy_eV": {"r²SCAN": 291.01, "HSE06": 291.03, "PBEsol": 290.99}, "shifts": [{"from": "free ZrCp(NMe2)3's C bonded to 3 H and N", "eV": {"r²SCAN": 0.2, "HSE06": 0.22, "PBEsol": 0.19}, "initial-state_part_in_r²SCAN_eV": 1.14, "final-state_part_in_r²SCAN_eV": -0.94}], "in_r²SCAN": {"bader_charge_without_and_with_the_hole_e": [0.33, -0.76], "species'_gain_of_bader_electrons_with_the_hole": 0.16, "correction_for_the_hole's_images_already_included_eV": 2.67}}, {"line": "C 1s", "atom": "C7", "which_is": "C in ZrCp(NMe2)3, bonded to H, 2 C and Zr", "atoms_like_it_with_itself": 1, "bond_lengths_ang": {"H": [1.09], "C": [1.42, 1.46], "Zr": [2.56]}, "height_over_the_clean_face's_outermost_heavy_atom_ang": 3.2, "binding_energy_eV": {"r²SCAN": 289.35, "HSE06": 289.41, "PBEsol": 289.45}, "shifts": [{"from": "free ZrCp(NMe2)3's C bonded to H, 2 C and Zr", "eV": {"r²SCAN": -0.48, "HSE06": -0.53, "PBEsol": -0.44}, "initial-state_part_in_r²SCAN_eV": 0.4, "final-state_part_in_r²SCAN_eV": -0.88}], "in_r²SCAN": {"bader_charge_without_and_with_the_hole_e": [-0.34, -1.31], "species'_gain_of_bader_electrons_with_the_hole": 0.15, "correction_for_the_hole's_images_already_included_eV": 2.58}}, {"line": "C 1s", "atom": "C8", "which_is": "C in ZrCp(NMe2)3, bonded to H and 2 C", "atoms_like_it_with_itself": 1, "bond_lengths_ang": {"H": [1.08], "C": [1.39, 1.4]}, "height_over_the_clean_face's_outermost_heavy_atom_ang": 3.6, "binding_energy_eV": {"r²SCAN": 289.2, "HSE06": 289.25, "PBEsol": 289.26}, "shifts": [{"from": "free ZrCp(NMe2)3's C bonded to H, 2 C and Zr", "eV": {"r²SCAN": -0.64, "HSE06": -0.71, "PBEsol": -0.64}, "initial-state_part_in_r²SCAN_eV": 0.07, "final-state_part_in_r²SCAN_eV": -0.71}], "in_r²SCAN": {"bader_charge_without_and_with_the_hole_e": [-0.1, -1.23], "species'_gain_of_bader_electrons_with_the_hole": 0.14, "correction_for_the_hole's_images_already_included_eV": 2.6}}, {"line": "C 1s", "atom": "C9", "which_is": "C in ZrCp(NMe2)3, bonded to H and 2 C", "atoms_like_it_with_itself": 2, "bond_lengths_ang": {"H": [1.08], "C": [1.4, 1.41]}, "height_over_the_clean_face's_outermost_heavy_atom_ang": 2.7, "binding_energy_eV": {"r²SCAN": 289.46, "HSE06": 289.56, "PBEsol": 289.5}, "shifts": [{"from": "free ZrCp(NMe2)3's C bonded to H, 2 C and Zr", "eV": {"r²SCAN": -0.38, "HSE06": -0.39, "PBEsol": -0.4}, "initial-state_part_in_r²SCAN_eV": 0.51, "final-state_part_in_r²SCAN_eV": -0.89}], "in_r²SCAN": {"bader_charge_without_and_with_the_hole_e": [-0.05, -1.24], "species'_gain_of_bader_electrons_with_the_hole": 0.15, "correction_for_the_hole's_images_already_included_eV": 2.56}}, {"line": "O 1s", "atom": "O10", "which_is": "surface O bonded to 3 Al, and to Zr of the species", "atoms_like_it_with_itself": 2, "bond_lengths_ang": {"Al": [1.77, 1.85, 1.93], "species Zr": [2.72]}, "height_over_the_clean_face's_outermost_heavy_atom_ang": -0.1, "binding_energy_eV": {"r²SCAN": 535.44, "HSE06": 535.37, "PBEsol": 535.55}, "shifts": [{"from": "the substrate's own line", "eV": {"r²SCAN": 0.1, "HSE06": 0.14, "PBEsol": 0.08}, "initial-state_part_in_r²SCAN_eV": 0.17, "final-state_part_in_r²SCAN_eV": -0.07}], "in_r²SCAN": {"bader_charge_without_and_with_the_hole_e": [-1.65, -0.95], "range_of_the_like_atoms'_initial-state_shifts_from_this_one_eV": [0.0, 0.38], "correction_for_the_hole's_images_already_included_eV": 2.34}}, {"line": "O 1s", "atom": "O11", "which_is": "surface O bonded to 3 Al, and to Zr of the species", "atoms_like_it_with_itself": 1, "bond_lengths_ang": {"Al": [1.81, 1.87, 2.1], "species Zr": [2.11]}, "height_over_the_clean_face's_outermost_heavy_atom_ang": 0.0, "binding_energy_eV": {"r²SCAN": 536.05, "HSE06": 536.01, "PBEsol": 536.14}, "shifts": [{"from": "the substrate's own line", "eV": {"r²SCAN": 0.72, "HSE06": 0.78, "PBEsol": 0.68}, "initial-state_part_in_r²SCAN_eV": 0.96, "final-state_part_in_r²SCAN_eV": -0.24}], "in_r²SCAN": {"bader_charge_without_and_with_the_hole_e": [-1.56, -0.93], "correction_for_the_hole's_images_already_included_eV": 2.35}}, {"line": "Al 2p3/2", "atom": "Al12", "which_is": "surface Al bonded to 3 O, and to N of the species", "atoms_like_it_with_itself": 2, "bond_lengths_ang": {"O": [1.69, 1.73, 1.79], "species N": [1.91]}, "height_over_the_clean_face's_outermost_heavy_atom_ang": 0.3, "binding_energy_eV": {"r²SCAN": 78.06, "HSE06": 78.0, "PBEsol": 77.95}, "shifts": [{"from": "the substrate's own line", "eV": {"r²SCAN": -0.63, "HSE06": -0.57, "PBEsol": -0.53}, "initial-state_part_in_r²SCAN_eV": -0.73, "final-state_part_in_r²SCAN_eV": 0.1}], "in_r²SCAN": {"bader_charge_without_and_with_the_hole_e": [2.46, 2.9], "range_of_the_like_atoms'_initial-state_shifts_from_this_one_eV": [0.0, 0.12], "correction_for_the_hole's_images_already_included_eV": 2.36}}, {"line": "Al 2p3/2", "atom": "Al13", "which_is": "surface Al bonded to 3 O, and to C of the species", "atoms_like_it_with_itself": 1, "bond_lengths_ang": {"O": [1.72, 1.73, 1.77], "species C": [2.13]}, "height_over_the_clean_face's_outermost_heavy_atom_ang": 0.4, "binding_energy_eV": {"r²SCAN": 78.26, "HSE06": 78.2, "PBEsol": 78.15}, "shifts": [{"from": "the substrate's own line", "eV": {"r²SCAN": -0.43, "HSE06": -0.37, "PBEsol": -0.32}, "initial-state_part_in_r²SCAN_eV": -0.37, "final-state_part_in_r²SCAN_eV": -0.06}], "in_r²SCAN": {"bader_charge_without_and_with_the_hole_e": [2.45, 2.77], "correction_for_the_hole's_images_already_included_eV": 2.38}}], "agreement_of_the_functionals": {"shifts_whose_sign_they_agree_on": 11, "shifts_whose_sign_they_disagree_on": 0, "other_shifts_within_0.1_eV_of_zero_in_one_or_more": 2, "their_mean_span": "0.08 eV, or 16% of the shifts' mean size"}, "clean_face's_top_atoms'_binding_energies_in_r²SCAN_eV": ["Al bonded to 3 O, 0.0 Å deep: 79.04", "O bonded to 3 Al, 0.1 Å deep: 535.48", "Al bonded to 6 O, 1.0 Å deep: 78.19", "Al bonded to 6 O, 1.3 Å deep: 78.65"], "structure": {"about": "In Å, with z along the outward normal. The atoms with lines are numbered, and the rest of the species and the slab's nearest atoms follow.", "cell_ang": [[12.576, 0.0, 0.0], [-6.288, 10.891, 0.0], [0.0, 0.0, 22.0]], "atoms": ["Zr1 0.00 0.00 0.00", "N2 -0.86 2.17 0.42", "C3 3.37 0.12 0.69", "N4 -1.66 -0.46 1.07", "C5 -2.12 2.46 1.12", "C6 -1.24 -0.16 2.42", "C7 2.11 0.18 1.43", "C8 3.26 2.14 1.77", "C9 4.05 1.33 0.94", "O10 1.92 -0.49 -1.86", "O11 -0.60 -0.96 -1.78", "Al12 -1.26 2.21 -1.45", "Al13 3.28 0.54 -1.40", "C 2.12 1.42 2.11", "H 1.66 -0.72 1.84", "H 1.34 1.77 2.78", "H 3.49 3.15 2.07", "H 5.00 1.61 0.50", "H 3.86 -0.81 0.39", "C -3.01 -0.99 1.04", "H -3.20 -1.61 1.92", "H -3.77 -0.19 1.04", "H -3.15 -1.60 0.15", "H -1.13 -1.06 3.03", "H -1.93 0.53 2.92", "H -0.26 0.36 2.44", "C -0.52 -3.13 1.37", "N 0.33 -2.39 0.43", "C 1.70 -2.89 0.65", "H -0.37 -4.21 1.24", "H -0.28 -2.90 2.42", "H -1.58 -2.93 1.20", "H 1.98 -2.77 1.71", "H 1.78 -3.95 0.40", "H 2.42 -2.35 0.04", "C 0.06 3.29 0.72", "H -2.52 3.43 0.79", "H -1.97 2.52 2.20", "H -2.87 1.70 0.90", "H -0.32 4.24 0.32", "H 0.17 3.39 1.81", "H 1.04 3.11 0.29", "O -1.50 3.80 -1.98", "O 4.81 -0.02 -1.96", "O 2.97 2.15 -1.94", "O -2.45 1.06 -1.93", "O 0.30 1.43 -1.86", "Al -0.25 -2.69 -1.37", "Al 2.36 -2.01 -2.81", "Al -2.10 -0.47 -2.80", "Al 0.61 0.04 -3.19", "O -3.23 -1.58 -1.95", "O 3.87 -2.44 -1.92", "O 1.08 4.13 -1.94", "O 1.23 -3.14 -2.07", "O 0.98 -1.53 -4.10", "O 5.56 2.59 -1.91", "O -0.98 0.46 -4.06", "Al -4.82 -0.99 -1.92", "O -1.81 -1.92 -4.06", "O 3.47 -1.06 -4.07", "O 1.75 1.18 -4.08", "O -1.58 -3.61 -1.91", "O -3.42 5.72 -1.96", "Al -3.01 4.19 -2.82", "O -0.53 6.19 -1.93"]}, "run_times": ["the ground state of a slab in VASP, in PBEsol and then r²SCAN and then HSE06, with its answer to a field (178 atoms): 2,193 s on 16 vCPUs (Intel Xeon).", "a core hole of a slab in VASP, in PBEsol and then r²SCAN and then HSE06, 13 runs (178 atoms): 1,118 to 1,757 s each on 16 vCPUs (AMD EPYC, Intel Xeon)."]}